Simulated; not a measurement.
{"formula": "Zr7As4", "space_group": "C2/m", "property": "orbital make-up of the electronic states", "method": {"name": "r²SCAN, with Löwdin's projections of the states", "program": "our DFT code", "known_error": "In our tests on 61 crystals, our DFT code and VASP agreed within 0.05 eV on a centre and 1 point on a share nine times in ten, but another choice of orbitals often changes a share by 10 to 60% of itself, and typically moves a centre by 0.1 eV, or by 0.3 for an early metal's d and 0.7 for a metal's p."}, "notes": ["Our DFT code projects the states on free atoms' orbitals, made orthogonal by Löwdin's method, and our own script averages over energy, so counts and shares are approximate.", "A shell's centre is the mean energy of the middle 80% of its filled states, over all its element's atoms, and its marks are the means around their 10% and 90% points. Its count includes its share of the bonds, so a formally empty shell has one too.", "Energies are from the Fermi level, and states are counted down to −17 eV. A shell may have gaps between its marks, so its centre is a mean and needn't be a level. Weight in a distant band can pull a mark far out, and the centre too.", "Densities of states are of both spins, and are converged to about 5%, except beside narrow peaks and in dips. Those at the Fermi level are averaged over about 0.1 eV, so beside a steep edge they take in its tail.", "The rest of the states lies in shells that aren't named, such as most elements' outer s, or in no orbital, as between the atoms. Most metals' empty p shells aren't projected on, so their neighbours' counts and shares take in part of that weight."], "values": {"filled_shells": {"Zr 4d": {"electrons_per_atom": 3.2, "centre_eV": -1.92, "lower_mark_eV": -6.0, "upper_mark_eV": -0.3}, "As 4s": {"electrons_per_atom": 1.5, "centre_eV": -11.68, "lower_mark_eV": -12.2, "upper_mark_eV": -10.3}, "As 4p": {"electrons_per_atom": 3.7, "centre_eV": -3.83, "lower_mark_eV": -5.2, "upper_mark_eV": -2.3}}, "states_at_the_fermi_level_per_eV_per_atom": 0.61, "mean_states_per_eV_per_atom_in_ranges_from_the_fermi_level": {"−1.5 to 0 eV": 0.9, "−0.3 to 0 eV": 0.61, "0 to 0.3 eV": 0.63, "0 to 1.5 eV": 0.49}, "shares_at_the_fermi_level_percent": {"Zr 4d": 89, "As 4p": 4, "the rest": 6}, "states_at_the_fermi_level_per_eV_per_atom_of_its_element": {"Zr 4d": 0.84, "As 4s": 0.007, "As 4p": 0.075}}, "structure": {"cell": {"a": 16.261, "b": 3.703, "c": 15.118, "beta": 104.88}, "sites": [["Zr", "2a", 0, 0, 0], ["Zr", "2d", 0, 0.5, 0.5], ["Zr", "4i", 0.0031, 0, 0.6642], ["Zr", "4i", 0.1793, 0, 0.5435], ["Zr", "4i", 0.1953, 0, 0.3082], ["Zr", "4i", 0.2056, 0, 0.7962], ["Zr", "4i", 0.3384, 0, 0.0325], ["Zr", "4i", 0.4299, 0, 0.8336], ["As", "4i", 0.062, 0, 0.8503], ["As", "4i", 0.1781, 0, 0.1088], ["As", "4i", 0.3698, 0, 0.34], ["As", "4i", 0.3729, 0, 0.6002]], "relaxed_in": "r²SCAN", "starting_structure": "a calculated one from the Materials Project"}, "ground_state": {"method": "r²SCAN", "program": "our DFT code", "energy_above_hull_meV_per_atom": 0, "magnetic_order": "none"}, "notes_on_the_results": {"notes": ["Within 1.5 eV of the Fermi level the density of states, per eV and atom and averaged over about 0.1 eV, is highest (1.12) at −0.65 eV. It stays above half of that from −1.48 to −0.12 eV. Within 1.5 eV of the Fermi level it is lowest (0.31) at +0.65 eV."]}, "run_times": {"this_property": ["Our DFT code, r²SCAN single point with density of states (22 atoms, 300 k-points, 1,620-point k-mesh for the density of states): 10 min on 16 vCPUs (AMD EPYC)."]}}